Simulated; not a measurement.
{"compound": "Ti(C4H12AsClN2)(NMe2)Cl3", "formula": "C6H18AsCl4N3Ti", "g_per_mol": 396.8, "ligands_with_charges_guessed_from_their_bond_lengths": {"C4H12AsClN2": "CN(C)[As](Cl)N(C)C, bound by 2 N", "NMe2": "C[N-]C, bound by 1 N", "Cl": "[Cl-], bound by 1 Cl"}, "crystal": "The start is a measured structure (at 150 K, Thomas et al., 2010, doi:10.1039/c001359e; COD 7025511). As it's used here, it's in P2_1/c and is made of molecules, with 4 C6H18AsCl4N3Ti in a primitive cell.", "method": "Plane-wave PAW DFT in VASP 6.6.1, at 520 eV, without spin–orbit coupling. rev-vdW-DF2 relaxed the crystal, with its cell and in its starting symmetry unless a mode at Γ proved clearly unstable, and the free molecule. r²SCAN-D4, r²SCAN+rVV10 and, in all but the dearest crystals, PBE0-D4 are single points on those structures. The compound is taken to stay this crystal and to evaporate whole: melting, other crystal forms, the loss of a ligand and decomposition weren't calculated, so a value doesn't show that it can be sublimed. Each molecule is in a cube that keeps it over 9 Å from its images, with a dipole correction. The crystal's k-mesh is 2×2×1 for its energies, in a primitive cell of 9.5×9.8×15.6 Å, and repeats over at least 10.5 Å for its relaxation. PBE0's exact exchange is cut off at 7 Å in both phases. No larger or smaller molecule was tried in the vapour. Every method shares rev-vdW-DF2's harmonic vibrations. The crystal has no thermal expansion or disorder, which overstates the entropy of sublimation and the pressure. The gas is ideal, with one conformer and any mirror image. Above its melting point the real pressure is the liquid's, which is lower. The vibrations come from finite differences, of 0.007 Å in the gas and 0.007 Å in the crystal, in a cell of 264 atoms at one k-point, with Phonopy and no dipole–dipole correction. Imaginary modes count as real, and none as under 8 cm⁻¹. By our own approximation, each group that can turn has a weak further spring, so that its entropy tends to a free rotor's and doesn't grow without limit.", "known_errors": ["In a check against measurements, rev-vdW-DF2 met our marks for enthalpies and temperatures, but missed our mark for changes between like compounds. They're mostly halides, carbonyls, cyclopentadienyls and β-diketonates, with no amide or alkoxide. Some vibrations, single points and gases' shapes were redone after its first scores.", "On 69 measured crystals the enthalpy's mean error was 13% in rev-vdW-DF2, 13% in r²SCAN-D4, 19% in r²SCAN+rVV10 and 11% in PBE0-D4, with biases of +8%, +3%, +17% and +3%. Part of that is the measurements', as two of one compound differ by 13% on average, in the 39 that have several. In rev-vdW-DF2 the change between 92 like pairs was off by 14 kJ/mol (81% of its mean size), with the right sign in 40 of the 53 changes of 10 kJ/mol or more.", "On 29, the kelvins at which a measured pressure is reached were off by 8%, 12%, 8% and 12%, in that order of methods, and the pressures by a mean 1.0, 1.6, 1.0 and 1.7 powers of ten. For the 16 metal-organics, hypothetical packings included, log10 of the calculated pressure over the measured one averaged +1.2, +1.9, +0.1 and +2.4, and 9 M(acac)3's entropies of sublimation were 12 to 20% too high, which r²SCAN+rVV10's high enthalpies offset.", "Hypothetical packings were off by 24% in 25 enthalpies and 15% in 6 temperatures, in rev-vdW-DF2. The worst temperature, ZrBr4's, was off by -44%.", "A second DFT program, our DFT code, repeated 44 early crystals' static energies on the same structures. It differed by a mean 1.5% in r²SCAN+rVV10, but was always lower in rev-vdW-DF2: by 4 to 7% for compounds with carbon, and by up to 18% for halides.", "In small crystals, 680 eV (six tested) or finer grids (five) moved the static energies by 0.6% at most. Another 3 Å on the least vacuum and the mesh's least repeat (eleven) moved them by up to 0.3%, or 2% in SbI3. A larger cell for the vibrations moved six crystals' entropies by up to 1.6%, and their lowest optical modes by up to 7%, but in 39 whose first cell had forces of over 0.04 eV/Å it moved the entropy by up to 6%, and in 17 of those a low mode by 10 to 58%. ", "For a random 30 early molecules of over 35 atoms, a longer search of the gas's shapes, from another seed, gained at most 0.6 kJ/mol (0.3% of the static energy). "], "spin": {"net_unpaired_electrons": "0", "about": "The lowest that was found in r²SCAN, for the molecule in its starting shape. It's held in both phases, with the crystal's molecules parallel.", "others_in_kJ_per_mol_above_it": {"2": 205}}, "sublimation": [{"change": "Ti(C4H12AsClN2)(NMe2)Cl3, crystal → Ti(C4H12AsClN2)(NMe2)Cl3, gas", "static_energy_kJ_per_mol": {"rev-vdW-DF2": 131.1, "r²SCAN-D4": 116.9, "r²SCAN+rVV10": 134.4, "PBE0-D4": 116.8, "range": "17.6 kJ/mol, 14% of their mean size"}, "enthalpy_at_298_K_kJ_per_mol": {"rev-vdW-DF2": 126.3, "r²SCAN-D4": 112.0, "r²SCAN+rVV10": 129.5, "PBE0-D4": 112.0, "range": "17.5 kJ/mol, 15% of their mean size"}, "entropy_at_298_K_and_1_bar_J_per_mol_K": 223, "zero_point_change_kJ_per_mol": -2.9}], "vapour_pressure_over_the_crystal": {"°C": [25, 125, 175, 225], "log10_Pa": {"r²SCAN-D4": [-3.0, 3.5, 4.8], "r²SCAN+rVV10": [-6.0, -0.4, 1.5, 3.0], "PBE0-D4": [-3.0, 3.5, 4.8]}, "K_at_which_it_is_133_Pa_(1_Torr)": {"rev-vdW-DF2": 456, "r²SCAN-D4": 404, "r²SCAN+rVV10": 468, "PBE0-D4": 403, "range": "65 K, 15% of their mean size"}}, "parts_of_the_first_static_energy_kJ_per_mol": {"parting_the_rigid_molecules_in_rev-vdW-DF2": 136.8, "their_relaxing_in_the_gas_in_rev-vdW-DF2": -5.7, "the_D4_term_of_r²SCAN-D4": 65.1, "the_D4_term_of_PBE0-D4": 111.6}, "in_rev-vdW-DF2": {"mean_bonds_Å": {"measured": {"Ti–Cl": 2.331, "Ti–N": 2.201}, "relaxed_crystal": {"Ti–Cl": 2.337, "Ti–N": 2.216}, "gas": {"Ti–Cl": 2.315, "Ti–N": 2.244}}, "crystal": {"density_g_per_cm3": 1.81, "short_contacts_between_molecules_Å": {"Cl···H": 2.7, "As···Cl": 3.49, "C···H": 2.79}, "lowest_optical_modes_at_Γ_cm-1": "19 32 33 34 37 42 43 44 45 47 50 50", "space_group": "P2_1/c", "hall_symbol": "-P 2ybc", "cell_Å_and_degrees": [9.528, 15.632, 13.278, 90.0, 132.586, 90.0], "fractional_sites": "As 0.5735 0.8874 0.4208; Ti 0.5536 0.8143 0.1904; Cl 0.7409 0.0028 0.5558; Cl 0.7068 0.6884 0.2221; Cl 0.3809 0.7434 0.2387; Cl 0.7448 0.8983 0.1837; N 0.3419 0.8145 0.0005; N 0.4633 0.9338 0.2406; N 0.7717 0.8323 0.4370; C 0.2240 0.7387 0.9286; C 0.2704 0.8878 0.9100; C 0.2540 0.9441 0.1548; C 0.5368 0.0185 0.2437; C 0.9440 0.8832 0.4987; C 0.8332 0.7530 0.5197; H 0.0776 0.7502 0.8856; H 0.2847 0.6830 0.9967; H 0.2146 0.7239 0.8427; H 0.2776 0.8745 0.8317; H 0.3550 0.9454 0.9661; H 0.1194 0.9007 0.8560; H 0.2253 0.9954 0.1961; H 0.1906 0.8839 0.1503; H 0.1877 0.9621 0.0505; H 0.4696 0.0350 0.1385; H 0.6914 0.0173 0.3080; H 0.4994 0.0684 0.2807; H 0.0223 0.8989 0.6064; H 0.9087 0.9423 0.4417; H 0.0371 0.8447 0.4951; H 0.9232 0.7158 0.5114; H 0.9163 0.7684 0.6283; H 0.7096 0.7140 0.4812"}, "gas": {"Ti(C4H12AsClN2)(NMe2)Cl3": {"search": "The learned potential OrbMol-v2 relaxed 24 shaken starts, with any groups turned, and no other isomer tried. DFT relaxed the shape that it has in the crystal's start, and the potential's lowest. They ended within 0.3 kJ/mol.", "ligand_atoms_at_bonding_distance": "Ti has 3 Cl and 3 N", "dipole_D": 3.3, "symmetry_within_0.3_Å": {"symmetry_number": 1, "is_chiral": true}, "lowest_modes_cm-1": "51 76 85 89 103 116 118 127 142 146 152 172", "structure_Å": "As 1.753 0.795 0.091; Ti -0.950 -0.810 -0.105; Cl 2.088 3.033 0.109; Cl -1.463 -1.978 -1.968; Cl 1.160 -1.958 0.125; Cl -2.583 0.763 -0.290; N -1.798 -1.790 1.272; N 0.224 0.678 1.332; N 0.538 0.644 -1.419; C -1.651 -3.239 1.341; C -2.636 -1.282 2.343; C 0.697 0.066 2.602; C -0.424 1.962 1.684; C -0.058 1.888 -1.947; C 1.260 -0.020 -2.535; H -1.130 -3.535 2.273; H -1.078 -3.622 0.489; H -2.648 -3.718 1.336; H -3.649 -1.727 2.281; H -2.740 -0.193 2.280; H -2.218 -1.552 3.333; H 1.379 0.750 3.139; H 1.202 -0.886 2.407; H -0.177 -0.120 3.246; H -1.310 1.739 2.299; H -0.756 2.503 0.796; H 0.262 2.602 2.262; H 0.706 2.527 -2.421; H -0.563 2.459 -1.164; H -0.810 1.603 -2.699; H 0.525 -0.284 -3.310; H 2.016 0.655 -2.976; H 1.738 -0.943 -2.189"}}}, "run_times": ["r²SCAN single point on a molecule, to choose its spin, in VASP, 2 runs (33 atoms): 71 to 82 s each on 16 vCPUs (Intel Xeon).", "rev-vdW-DF2 relaxation of a crystal and its cell in VASP (132 atoms): 1,597 s on 16 vCPUs (AMD EPYC).", "rev-vdW-DF2 force constants of a crystal by finite differences in VASP, 11 runs (264 atoms): 2,241 to 3,725 s each on 32 vCPUs (AMD EPYC, Intel Xeon).", "phonons and free energies from the force constants, in Phonopy (132 atoms): 4 s on 4 vCPUs (AMD EPYC).", "single points on a crystal, up to r²SCAN+rVV10, in VASP (132 atoms): 906 s on 16 vCPUs (AMD EPYC).", "single points on a crystal, up to PBE0, in VASP (132 atoms): 4,530 s on 16 vCPUs (Intel Xeon).", "rev-vdW-DF2 single point on a molecule in its crystal's shape, in VASP (33 atoms): 140 s on 16 vCPUs (AMD EPYC).", "a search of a molecule's shapes, with the learned potential OrbMol-v2 (33 atoms): 80 s on 8 vCPUs (AMD EPYC).", "rev-vdW-DF2 relaxation of a molecule in VASP, 2 runs (33 atoms): 459 to 827 s each on 16 vCPUs (AMD EPYC, Intel Xeon).", "rev-vdW-DF2 force constants of a molecule by finite differences in VASP, 4 runs (33 atoms): 1,507 to 2,209 s each on 16 vCPUs (AMD EPYC, Intel Xeon).", "single points on a molecule, up to r²SCAN+rVV10, in VASP (33 atoms): 350 s on 16 vCPUs (AMD EPYC).", "single points on a molecule, up to PBE0, in VASP (33 atoms): 261 s on 16 vCPUs (AMD EPYC)."]}